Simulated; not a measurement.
{"material": "I-43d Cu₁₅Si₄(100) on P6/mmm LaZn₅(11-21)", "family": "joints between two conductors", "design": {"substrate": "LaZn5", "film": "Cu15Si4", "fit": 1}, "method": "One abrupt interface between two stoichiometric slabs in vacuum, at 0 K, with the film strained to the substrate. Indices are on the axes of each space group's standard setting. Each crystal was relaxed beforehand in r²SCAN+rVV10 in VASP. The learned potential PET-MAD ranked its faces and endings, and with D3 chose the arrangement, and but for magnetic metals and some other magnets set the film's thinning and inner displacements and each slab's far face, which DFT holds as they are. r²SCAN+rVV10 in our DFT code (PAW, 480 eV, dipole correction) relaxed up to 6 Å on each side of the interface, and the same atoms of each slab alone, for up to three pairs of endings. The values are those of the pair with the highest work of separation less the cost of its two cuts, which is the potential's less what the bare slabs gain in DFT.", "check_against_measurements": {"summary": "The works were compared with published values for 30 pairs. The 6 pairs of solid elements, whose values rest on estimated surface energies, were 0.27 J/m² off (root mean square), but the 24 of a metal on a carbide, nitride or boride, mostly measured as liquid drops and then raised by 28% (the median by which the solid metals' calculated surface energies exceed their liquids' measured surface tensions), were 1.3 J/m² too high on average, and their differences hardly beat predicting none (1.15 against 1.26 J/m²). The work functions of 41 faces, nearly all of elements, were 0.31 eV off, and 0.11 eV too low on average. Works between other compounds, and the distance, are unchecked. About a fifth of the library was added after this comparison: most of its magnets, ordered alloys and semimetals, every crystal of over 24 atoms, and those with Pr, Nd or a noble gas.", "properties": {"work of separation": {"bar": "missed, with an error in a change of 1.18 J/m², against a bar of 0.45 and 1.44 for predicting no change", "least_change_taken_as_resolved": "1.45 J/m²"}, "contact potential": {"bar": "missed, with an error in a change of 0.41 eV, against a bar of 0.30 and 0.82 for predicting no change", "least_change_taken_as_resolved": "0.45 eV"}}}, "warnings": ["Only those faces of Cu₁₅Si₄ that have small cells were tried, so it may have one of lower energy.", "Nothing tests how far the two crystals would react in time, or whether this interface could be grown. Other faces, endings or oxygen contents can give very different values."], "caution": "Some of these results are doubtful; see the notes after them.", "substrate": {"formula": "LaZn5", "space_group": "P6/mmm", "lattice_lengths_A": [5.41, 5.41, 4.183], "face": "(11-21)", "cells_in_the_ending": 1, "outer_planes_before_relaxing": "LaZn₄, Zn at 1.1 Å, LaZn₄ at 2.3 Å", "on_the_relaxed_bare_face": "each element's outermost atom lies at a depth of 0.0 Å for Zn and 0.1 Å for La", "bare_work_function_eV": 3.77}, "film": {"formula": "Cu15Si4", "space_group": "I-43d", "lattice_lengths_A": [9.591, 9.591, 9.591], "face": "(100)", "cells_in_the_ending": 1, "outer_planes_before_relaxing": "Cu, Cu₂Si₂ at 0.4 Å, Cu₄ at 1.0 Å, Cu₃ at 1.3 Å (the cut goes through a plane of Cu₂, and leaves it partly filled, with Cu)", "on_the_relaxed_bare_face": "each element's outermost atom lies at a depth of 0.0 Å for Cu and 0.2 Å for Si", "note": "The lattice lengths are the unstrained crystal's, and the bare levels the strained film's.", "bare_work_function_eV": 4.72}, "fit": "1 cell of Cu₁₅Si₄(100) on 2 of LaZn₅(11-21), with [001] along [1-100], in 93.4 Å² and 167 atoms; the film is strained by +3.9% and −2.3% in the plane and −0.4% along its normal", "values": {"work_of_separation_J_per_m2": 2.64, "shortest_distance_across_A": 2.3, "contact_potential_eV": 0.96}, "standard_errors": {}, "definitions": {"work_of_separation_J_per_m2": "The energy to part the interface into two relaxed slabs, with the film still strained.", "shortest_distance_across_A": "The shortest distance between an atom of the substrate and one of the film.", "contact_potential_eV": "The film's work function less the substrate's, on the bare faces that join."}, "search": ["the learned potential PET-MAD, with D3's dispersion, relaxed 64 placings of 6 pairs of endings, and has a work of separation of 3.02 J/m² for this one", "LaZn₅ ends, before relaxing and in one cell of its face, in LaZn₄, Zn at 1.1 Å, LaZn₄ at 2.3 Å", "Cu₁₅Si₄ ends, before relaxing and in one cell of its face, in Cu, Cu₂Si₂ at 0.4 Å, Cu₄ at 1.0 Å, Cu₃ at 1.3 Å (the cut goes through a plane of Cu₂, and leaves it partly filled, with Cu)"], "other_endings": ["in the same DFT with LaZn₅ ending in Zn, LaZn₄ at 1.1 Å, Zn at 2.3 Å, which ranks 0.08 J/m² behind: contact potential +0.83 eV and work of separation 2.56 J/m², with a bare work function of 3.89 eV for LaZn₅ and Cu–Zn nearest across (its joined cell's furthest atom, of Zn, moved 0.70 Å; less sure, for a rearranged bare slab)", "in the same DFT with LaZn₅ ending in Zn, LaZn₄ at 1.1 Å, Zn at 2.3 Å and Cu₁₅Si₄ ending in Cu₂Si₂, Cu₄ at 0.6 Å, Cu₃ at 0.9 Å, Cu₂ at 1.2 Å, which ranks 0.14 J/m² behind: contact potential +0.92 eV and work of separation 2.51 J/m², with a bare work function of 3.89 eV for LaZn₅, a bare work function of 4.81 eV for Cu₁₅Si₄ and Cu–Zn nearest across (its joined cell's furthest atom, of Cu, moved 1.49 Å; less sure, for a rearranged joined cell and a rearranged bare slab)"], "bonding": "shortest distance across 2.30 Å (Cu–Zn, the film's atom first); contacts within 1.17 times their covalent radii and 0.7 Å of both atoms' shortest: Cu–Zn 28.9 per nm² at 2.30–2.97 Å, Si–Zn 3.2 per nm² at 2.44–2.54 Å, Cu–La 6.4 per nm² at 2.90–3.14 Å, Si–La 2.1 per nm² at 3.09–3.18 Å", "structure": {"cell_A": [[6.42, 6.826, 0.0], [-7.257, 6.826, 0.0], [0.0, 0.0, 38.4]], "symbols": "Zn La Zn Zn Zn Zn Zn La Zn Zn Zn Zn Zn La Zn Zn Zn Zn Zn La Zn Zn Zn Zn Zn La Zn Zn Zn Zn Zn La Zn Zn Zn Zn Zn La Zn Zn Zn Zn Zn La Zn Zn Zn Zn Zn La Zn Zn Zn Zn Zn La Zn Zn Zn Zn Zn La Zn Zn Zn Zn Zn La Zn Zn Zn Zn Cu Cu Cu Si Si Cu Cu Cu Cu Cu Cu Cu Cu Cu Si Si Cu Cu Cu Cu Cu Cu Si Si Cu Cu Cu Cu Cu Cu Cu Cu Cu Si Si Cu Cu Cu Cu Cu Cu Si Si Cu Cu Cu Cu Cu Cu Cu Cu Cu Si Si Cu Cu Cu Cu Cu Cu Si Si Cu Cu Cu Cu Cu Cu Cu Cu Cu Si Si Cu Cu Cu Cu Cu Cu Si Si Cu Cu Cu Cu Cu Cu Cu Cu Cu Si Si Cu Cu Cu", "substrate_atoms": 72, "positions_from_the_learned_potential_A": [[2.89, 3.7, 6.92], [-2.11, 8.41, 7.59], [2.55, 6.16, 7.57], [0.42, 3.9, 7.57], [-2.32, 11.76, 7.64], [-5.47, 8.41, 7.65], [0.22, 6.22, 8.71], [2.54, 4.04, 9.95], [0.42, 1.73, 9.88], [4.72, 6.3, 9.88], [-4.45, 7.44, 9.89], [-1.28, 10.81, 9.89], [-2.34, 8.63, 11.01], [-0.0, 6.43, 12.14], [-2.56, 10.98, 12.14], [-4.7, 8.71, 12.14], [0.21, 3.02, 12.14], [3.42, 6.43, 12.14], [2.35, 4.22, 13.28], [-2.58, 8.84, 14.42], [2.13, 6.59, 14.41], [0.04, 4.3, 14.35], [4.46, 5.45, 14.39], [1.29, 2.01, 14.37], [-0.23, 6.69, 15.52], [2.19, 4.45, 16.68], [-0.01, 2.2, 16.54], [4.16, 6.76, 16.59], [-4.96, 7.78, 16.67], [-1.75, 11.3, 16.81], [-2.81, 9.04, 17.79], [6.22, 6.96, 18.78], [-2.99, 11.24, 19.2], [-5.08, 9.09, 18.83], [-0.37, 10.48, 19.2], [-4.28, 6.43, 18.83], [2.47, 10.52, 6.92], [4.73, 8.41, 7.59], [-4.29, 6.16, 7.57], [0.0, 10.73, 7.57], [-1.9, 4.93, 7.64], [1.37, 8.41, 7.65], [-0.2, 13.04, 8.71], [-4.29, 4.04, 9.95], [-0.0, 8.56, 9.88], [-2.12, 6.3, 9.88], [2.39, 7.44, 9.89], [-0.86, 3.98, 9.89], [4.5, 8.63, 11.01], [-0.42, 13.26, 12.14], [-2.14, 4.16, 12.14], [2.14, 8.71, 12.14], [-0.21, 9.84, 12.14], [-3.42, 6.43, 12.14], [1.93, 11.05, 13.28], [4.26, 8.85, 14.35], [-4.71, 6.58, 14.39], [-0.51, 11.11, 14.38], [-2.36, 5.48, 14.35], [0.8, 8.84, 14.39], [-0.68, 13.46, 15.5], [1.6, 11.2, 16.55], [-0.51, 9.02, 16.73], [-2.6, 6.67, 16.69], [1.83, 7.89, 16.74], [-1.26, 4.47, 16.42], [3.97, 9.08, 17.66], [-0.37, 7.03, 19.08], [-2.55, 4.61, 18.43], [2.12, 9.64, 19.39], [-0.16, 3.76, 18.57], [2.89, 6.89, 18.99], [1.34, 4.6, 31.48], [-1.1, 4.01, 31.38], [-1.22, 6.85, 31.31], [-3.46, 3.59, 31.39], [1.21, 6.93, 31.33], [3.24, 8.15, 30.94], [0.88, 9.28, 31.09], [-1.76, 9.51, 30.67], [-0.63, 1.0, 30.68], [-1.39, 12.06, 30.68], [3.35, 5.65, 30.66], [-5.25, 4.98, 30.44], [-5.51, 7.51, 30.24], [-4.18, 9.89, 30.44], [-3.1, 7.64, 30.01], [0.66, 2.94, 30.01], [-0.01, 5.5, 29.69], [-2.7, 5.26, 29.97], [-0.3, 7.94, 29.38], [-1.85, 2.8, 29.4], [2.01, 7.18, 29.03], [2.17, 9.99, 29.06], [-0.3, 10.41, 29.08], [4.48, 6.92, 29.01], [-0.37, 12.8, 28.64], [-2.74, 11.31, 28.77], [-4.25, 6.28, 28.36], [2.0, 4.46, 28.56], [-4.76, 8.8, 28.31], [-2.21, 8.96, 28.15], [-0.06, 1.54, 28.18], [-0.3, 3.99, 27.85], [-1.85, 6.47, 27.99], [-2.76, 4.2, 27.52], [0.48, 6.37, 27.46], [0.72, 8.9, 27.41], [3.45, 8.48, 27.47], [1.06, 11.28, 27.13], [3.12, 6.07, 27.09], [-1.33, 10.78, 26.77], [5.46, 6.62, 26.73], [-3.79, 10.42, 26.72], [-5.77, 7.0, 26.68], [-3.52, 8.01, 26.3], [1.23, 2.53, 26.3], [-1.31, 2.71, 26.03], [-0.98, 7.83, 26.03], [-1.15, 5.27, 25.93], [-3.71, 5.61, 25.8], [1.41, 4.93, 25.8], [1.46, 7.48, 25.53], [2.66, 9.87, 25.62], [3.86, 7.58, 25.15], [0.29, 9.84, 25.22], [-0.25, 12.27, 25.06], [4.28, 5.09, 25.13], [-0.08, 1.02, 24.72], [-2.22, 9.57, 24.8], [-4.91, 7.3, 24.43], [2.61, 3.22, 24.42], [0.09, 3.57, 24.29], [-2.34, 6.96, 24.33], [0.0, 5.93, 23.85], [-2.33, 4.54, 23.94], [2.57, 6.21, 23.65], [1.58, 11.18, 23.72], [2.12, 8.7, 23.49], [-1.78, 2.21, 23.33], [-0.39, 8.36, 23.56], [-0.73, 10.79, 23.15], [5.02, 6.35, 23.24], [-3.11, 10.96, 22.86], [-6.3, 6.28, 22.74], [1.18, 1.97, 22.84], [-3.32, 8.54, 22.82], [1.52, 4.4, 22.4], [-3.81, 6.18, 22.53], [-0.89, 4.33, 21.93], [-1.37, 6.89, 21.98], [-3.38, 3.57, 21.95], [1.07, 6.8, 21.86], [3.1, 8.09, 21.29], [0.76, 9.23, 21.44], [-0.7, 0.92, 21.48], [-1.65, 9.52, 21.18], [-1.37, 11.98, 21.11], [3.49, 5.72, 21.21], [1.13, 11.72, 20.89], [-5.3, 7.51, 20.9], [-4.2, 9.89, 21.01], [-2.99, 7.78, 20.47], [0.57, 2.78, 20.7], [1.67, 4.82, 19.85], [-2.72, 5.37, 20.59], [-1.81, 2.81, 20.15]], "relaxed_positions_A": [[2.89, 3.7, 6.92], [-2.11, 8.41, 7.59], [2.55, 6.16, 7.57], [0.42, 3.9, 7.57], [-2.32, 11.76, 7.64], [-5.47, 8.41, 7.65], [0.22, 6.22, 8.71], [2.54, 4.04, 9.95], [0.42, 1.73, 9.88], [4.72, 6.3, 9.88], [-4.45, 7.44, 9.89], [-1.28, 10.81, 9.89], [-2.34, 8.63, 11.01], [0.0, 6.43, 12.14], [-2.56, 10.98, 12.14], [-4.7, 8.71, 12.14], [0.21, 3.02, 12.14], [3.42, 6.43, 12.14], [2.35, 4.22, 13.28], [-2.58, 8.83, 14.42], [2.13, 6.59, 14.43], [0.04, 4.28, 14.37], [4.46, 5.45, 14.41], [1.31, 2.02, 14.38], [-0.22, 6.69, 15.52], [2.2, 4.45, 16.7], [-0.0, 2.19, 16.53], [4.18, 6.77, 16.59], [-4.96, 7.77, 16.69], [-1.73, 11.29, 16.83], [-2.79, 9.04, 17.81], [6.23, 6.96, 18.82], [-2.98, 11.22, 19.27], [-5.05, 9.07, 18.9], [-0.42, 10.49, 19.22], [-4.25, 6.47, 18.86], [2.47, 10.52, 6.92], [4.73, 8.41, 7.59], [-4.29, 6.16, 7.57], [0.0, 10.73, 7.57], [-1.9, 4.93, 7.64], [1.37, 8.41, 7.65], [-0.2, 13.04, 8.71], [-4.29, 4.04, 9.95], [-0.0, 8.56, 9.88], [-2.12, 6.3, 9.88], [2.39, 7.44, 9.89], [-0.86, 3.98, 9.89], [4.5, 8.63, 11.01], [-0.42, 13.26, 12.14], [-2.14, 4.16, 12.14], [2.14, 8.71, 12.14], [-0.21, 9.84, 12.14], [-3.42, 6.43, 12.14], [1.93, 11.05, 13.28], [4.24, 8.87, 14.34], [-4.72, 6.59, 14.39], [-0.52, 11.12, 14.39], [-2.38, 5.47, 14.37], [0.81, 8.85, 14.41], [-0.68, 13.46, 15.53], [1.59, 11.21, 16.57], [-0.5, 9.0, 16.77], [-2.59, 6.67, 16.72], [1.83, 7.89, 16.75], [-1.24, 4.47, 16.46], [3.98, 9.07, 17.7], [-0.31, 6.99, 19.14], [-2.54, 4.6, 18.48], [2.09, 9.63, 19.38], [-0.15, 3.68, 18.6], [2.95, 6.84, 18.97], [1.34, 4.59, 31.58], [-1.11, 4.0, 31.47], [-1.23, 6.84, 31.41], [-3.46, 3.58, 31.49], [1.21, 6.92, 31.43], [3.23, 8.14, 31.03], [0.87, 9.27, 31.18], [-1.76, 9.5, 30.76], [-0.64, 0.99, 30.77], [-1.39, 12.05, 30.78], [3.34, 5.64, 30.75], [-5.26, 4.97, 30.53], [-5.52, 7.5, 30.33], [-4.18, 9.88, 30.54], [-3.1, 7.63, 30.11], [0.66, 2.93, 30.11], [-0.02, 5.49, 29.78], [-2.7, 5.25, 30.07], [-0.31, 7.93, 29.47], [-1.86, 2.79, 29.5], [2.01, 7.17, 29.13], [2.17, 9.98, 29.15], [-0.3, 10.4, 29.17], [4.48, 6.91, 29.1], [-0.37, 12.79, 28.73], [-2.74, 11.3, 28.86], [-4.26, 6.27, 28.45], [2.0, 4.45, 28.65], [-4.76, 8.79, 28.41], [-2.21, 8.95, 28.24], [-0.07, 1.53, 28.27], [-0.3, 3.99, 27.94], [-1.86, 6.46, 28.08], [-2.76, 4.19, 27.62], [0.48, 6.36, 27.55], [0.72, 8.89, 27.5], [3.45, 8.47, 27.56], [1.05, 11.27, 27.23], [3.12, 6.06, 27.18], [-1.33, 10.77, 26.87], [5.46, 6.61, 26.83], [-3.79, 10.41, 26.81], [-5.77, 6.99, 26.77], [-3.53, 8.0, 26.4], [1.23, 2.52, 26.4], [-1.31, 2.7, 26.13], [-0.99, 7.82, 26.13], [-1.15, 5.26, 26.03], [-3.71, 5.6, 25.89], [1.41, 4.92, 25.89], [1.45, 7.47, 25.6], [2.66, 9.85, 25.69], [3.85, 7.58, 25.23], [0.29, 9.83, 25.31], [-0.23, 12.26, 25.15], [4.29, 5.09, 25.21], [-0.09, 1.0, 24.79], [-2.23, 9.55, 24.88], [-4.92, 7.29, 24.51], [2.6, 3.24, 24.49], [0.08, 3.57, 24.37], [-2.35, 6.96, 24.41], [-0.01, 5.91, 23.94], [-2.34, 4.56, 24.02], [2.56, 6.15, 23.75], [1.59, 11.16, 23.81], [2.14, 8.67, 23.54], [-1.79, 2.22, 23.43], [-0.38, 8.36, 23.62], [-0.74, 10.8, 23.23], [4.99, 6.36, 23.29], [-3.11, 10.96, 22.92], [-6.32, 6.28, 22.78], [1.17, 1.98, 22.91], [-3.35, 8.52, 22.9], [1.48, 4.43, 22.4], [-3.84, 6.16, 22.58], [-0.93, 4.27, 22.02], [-1.38, 6.87, 22.06], [-3.38, 3.58, 22.0], [1.07, 6.89, 22.01], [3.05, 8.1, 21.26], [0.78, 9.32, 21.51], [-0.72, 0.95, 21.55], [-1.64, 9.52, 21.3], [-1.4, 11.98, 21.18], [3.42, 5.74, 21.27], [1.13, 11.75, 20.83], [-5.29, 7.52, 20.96], [-4.19, 9.88, 21.1], [-2.95, 7.81, 20.51], [0.56, 2.79, 20.75], [1.76, 4.71, 19.79], [-2.72, 5.39, 20.64], [-1.82, 2.83, 20.19]], "largest_force_eV_per_A": 0.034}, "notes_on_the_results": {"warnings": ["The joined cell has rearranged, moving an atom of Cu in Cu₁₅Si₄ by 1.8 Å, and another search could end elsewhere.", "Alone, the slab of Cu₁₅Si₄ has rearranged, moving an atom of Cu by 1.4 Å. Its bare levels are that slab's, and the work is measured against it."]}, "run_times": ["structure search with the learned potential PET-MAD and D3 (167 atoms): 603 s on 16 vCPUs (Intel Xeon).", "r²SCAN+rVV10 relaxation of a slab in our DFT code, 7 runs (72 to 167 atoms): 79 to 634 s each on 16 vCPUs (Intel Xeon).", "r²SCAN+rVV10 single point of a slab in our DFT code, 3 runs (167 atoms): 321 to 415 s each on 60 vCPUs (AMD EPYC, Intel Xeon).", "r²SCAN+rVV10 single point of a slab in our DFT code, 4 runs (72 to 95 atoms): 105 to 321 s each on 16 vCPUs (AMD EPYC, Intel Xeon)."]}